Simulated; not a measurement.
{"formula": "Cs5IBr4", "space_group": "Immm", "property": "electric field gradients and quadrupole couplings", "method": {"name": "r²SCAN+rVV10", "program": "dft", "known_error": "In our tests on 74 crystals, 83 quadrupole couplings of various elements lay typically 10% from the measured ones, and within 25% four times in five, though small ones can be far off."}, "notes": ["The gradients are for atoms at rest. Vzz is the tensor's principal value of largest size. A coupling is the size of eQVzz/h, for the isotope's tabulated quadrupole moment Q (Stone, IAEA, INDC(NDS)-0833, 2021). A site's number counts its element's sites in the structure's order.", "Spin–orbit coupling is left out, which can move the gradients at and beside I. In our tests it moved some heavy elements' by next to nothing, and Bi's in Bi₂Se₃ by over half.", "The remaining notes are on the crystal's structure and ground state.", "The gap of a halide in r²SCAN+rVV10 is typically 25 to 35% too narrow, by our tests.", "With spin–orbit coupling a gap in r²SCAN+rVV10 is usually too narrow, so it needn't be nearer the real one than the gap without."], "caution": "Some of these results are doubtful; see the notes after them.", "values": {"sites": {"Cs1": {"Vzz_1e21_V_per_m2": -2.48, "asymmetry": 0.22, "isotope": "133Cs", "quadrupole_coupling_size_MHz": 0.206, "highest_NQR_line_MHz": 0.044}, "Cs2": {"Vzz_1e21_V_per_m2": 1.3, "asymmetry": 0.71, "isotope": "133Cs", "quadrupole_coupling_size_MHz": 0.108, "highest_NQR_line_MHz": 0.022}, "Cs3": {"Vzz_1e21_V_per_m2": -0.81, "asymmetry": 0.81, "isotope": "133Cs", "quadrupole_coupling_size_MHz": 0.067, "highest_NQR_line_MHz": 0.013}, "I": {"Vzz_1e21_V_per_m2": 2.4, "asymmetry": 0.97, "isotope": "127I", "quadrupole_coupling_size_MHz": 39.9, "highest_NQR_line_MHz": 10.6}, "Br1": {"Vzz_1e21_V_per_m2": 0.46, "asymmetry": 0.88, "Vzz_axis": "along b (towards a neighbouring Cs)", "isotope": "79Br", "quadrupole_coupling_size_MHz": 3.45, "highest_NQR_line_MHz": 1.93}, "Br2": {"Vzz_1e21_V_per_m2": 0.51, "asymmetry": 0.29, "Vzz_axis": "along b (towards a neighbouring Cs)", "isotope": "79Br", "quadrupole_coupling_size_MHz": 3.83, "highest_NQR_line_MHz": 1.94}}}, "structure": {"cell": {"a": 5.166, "b": 7.333, "c": 25.848}, "sites": [["Cs", "2a", 0, 0, 0], ["Cs", "4i", 0, 0, 0.1979], ["Cs", "4i", 0, 0, 0.3922], ["I", "2d", 0.5, 0, 0.5], ["Br", "4j", 0.5, 0, 0.1001], ["Br", "4j", 0.5, 0, 0.2956]], "relaxed_in": "r²SCAN+rVV10", "starting_structure": "a calculated one from the Alexandria database"}, "ground_state": {"method": "r²SCAN+rVV10", "program": "dft", "energy_above_hull_meV_per_atom": 47, "magnetic_order": "none"}, "notes_on_the_results": {"notes": ["By Löwdin's projections, Br1's p orbital along the axis of Vzz holds 1.82 electrons, and the two across it 1.82 each on average; Br2's p orbital along the axis of Vzz holds 1.82 electrons, and the two across it 1.82 each on average. These counts move charge from anions to cations, so they compare only between sites with like neighbours, and to about 0.03 electron. In our tests an imbalance of under 0.2 electron followed the gradient poorly.", "Where the asymmetry is near 1, Vzz's sign and axis say little."]}, "run_times": {"this_property": ["r²SCAN+rVV10 single point with electric field gradients (10 atoms, 80 k-points): 36 s on 4 vCPUs (Intel Xeon).", "r²SCAN+rVV10 single point (10 atoms, 80 k-points): 42 s on 4 vCPUs (Intel Xeon).", "Together these used 5.2 vCPU-minutes."]}}